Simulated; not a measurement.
{"fragment": "cyclo[C(CH2CH3)CH2CH2CH2CH2CH2]", "formula": "C8H15", "face": "Mo(111)", "about": "Part of a network of reactions for the thermal atomic layer deposition of Mo on itself. The slab was cut from the crystal at rev-vdW-DF2's lattice (a = 3.149 Å), and is 9.7 Å thick, with its lowest 50% of atoms held. In rev-vdW-DF2 its surface energy is 8% above that of the lowest face that was tried, (110). In rev-vdW-DF2's tests of this slab with Cl, CO and an adatom, a finer k-mesh than the energies' moved an energy of adsorption by up to 0.03 eV (1.5%), a wider cell (where the site was the same) by 0.010 eV (0.6%), and more held layers by 0.06 eV (3.7%), where the percentages are of those energies' mean size.", "method": "Plane-wave PAW DFT. rev-vdW-DF2 made the structures and vibrations, from starts that learned potentials proposed, and r²SCAN+rVV10, optB88-vdW and RPBE are single points on those structures. optB88-vdW is close kin to rev-vdW-DF2, so their agreement shows little, and RPBE has no dispersion, so it binds large fragments too weakly. A star marks what is adsorbed. Each fragment is alone in its cell on a clean face, where a film that grows is crowded and rough. Energies are electronic, with no zero-point energy unless they say so. The slab is Mo84, with its lowest 42 atoms held, in a cell of 1.20 nm² by 27.5 Å, with a dipole correction. Its k-mesh is 2×2 shifted for structures and 3×3 shifted for energies, which are extrapolated from a Gaussian smearing of 0.2 eV. Each energy had a search for lower electronic states. rev-vdW-DF2's also tested for a magnet, and the other methods have spin only where it found one. Free molecules and solids were relaxed in rev-vdW-DF2 too, in cells and meshes of their own, and each method has one cutoff for them and the slab. Atoms count as bonded within 1.22 times the sum of their covalent radii plus 0.1 Å, and hollows of different stacking aren't told apart. Wavenumbers are with the slab held still, so by the reduced mass the stretch of a bond to one of its atoms is too low, by up to about half where that atom is much the lighter.", "search": "The learned potential PET-MAD relaxed 112 starts, which were made by docking it at random sites. It then tried 96 changes to the lowest. Another learned potential relaxed 144 more starts. DFT relaxed 5 of the proposed structures.", "known_errors": ["Against 9 binding energies of H, O and small molecules on Ru, Rh and Ir, derived from measurements, the mean absolute error was 0.33 eV (29% of the mean size) in rev-vdW-DF2, 0.49 (43%) in r²SCAN+rVV10, 0.33 (29%) in optB88-vdW and 0.29 (25%) in RPBE. In rev-vdW-DF2, all of them were too strong. RPBE's error is mostly that of NH₃ and two alkanes, which it binds too weakly or not at all. In rev-vdW-DF2, 7 differences between them of over 0.2 eV (0.61 on average) were 25% off, and 100% had the right sign. So rev-vdW-DF2 missed our pass mark (0.2 eV and 25%, with differences under 50% off and 85% right in sign). Trends between faces are barely tested. No measured case had a halogen, a precursor or a large ligand, or was on Mo or a compound.", "A random 75 early fragments were searched again, about three times as hard and from another seed. In rev-vdW-DF2 that found a state over 0.1 eV lower (3% of a mean formation energy) in 6 of them, by at most 0.8 eV. The larger ones among them had had about 50 to 65 starts on PET-MAD, where later ones have 112."], "first_starts_that_became_something_else_on_PET-MAD": {"cyclo[C(CH2CH3)CH2CH2CH2CH2CH]* + H*": 5, "cyclo[C(CHCH3)CH2CH2CH2CH2CH2]* + H*": 2}, "formation_energy_eV": {"reaction": "8 CH4(g) → cyclo[C(CH2CH3)CH2CH2CH2CH2CH2]* + 8.5 H2(g)", "rev-vdW-DF2": 4.81, "r²SCAN+rVV10": 5.35, "optB88-vdW": 4.77, "RPBE": 7.63, "range": "2.86 eV, 51% of their mean size (0.58 eV without RPBE)", "signs": "agree"}, "in_rev-vdW-DF2": {"bonded": "C to 1 Mo (×2); H to 1 Mo (×2)", "bonds_to_the_slab_Å": {"C5–Mo(s)": [2.5], "H7–Mo(s)": [1.99], "C8–Mo(s)": [2.24], "H19–Mo(s)": [2.15]}, "own_bonds_Å": {"C1–C5": 1.53, "C5–H7": 1.17, "C5–C8": 1.52, "C8–C9": 1.53, "C9–C12": 1.52, "C12–C15": 1.53, "C15–C18": 1.53, "C8–C21": 1.53, "C18–C21": 1.52}, "bader_charge_e": -0.46, "bader_charges_e": {"C1": 0.03, "C5": -0.05, "C8": -0.24, "C9": 0.04, "C12": 0.03, "C15": 0.05, "C18": 0.02, "C21": 0.04}, "work_function_eV": {"clean": 4.27, "with_it": 3.67}, "d_band_centre_of_the_bonded_atoms_when_clean_eV": -0.09, "largest_move_of_a_slab_atom_Å": 0.16, "wavenumbers_cm-1": "43 52 64 74 97 124 185 212 234 266 284 350 371 421 464 477 585 688 738 787 814 831 880 911 917 988 1011 1022 1037 1040 1062 1069 1098 1121 1154 1180 1229 1238 1253 1260 1283 1290 1295 1323 1326 1352 1372 1383 1399 1405 1428 1434 1443 1550 2190 2541 2563 2822 2833 2917 2926 2928 2933 2935 2963 2968 2969 2991 3002", "poses_and_their_eV_above_it_on_the_structures_mesh": [["C to 1 Mo (×2); H to 1 Mo (×2)", 0.0], ["C to 1 Mo (×2); H to 1 Mo (×2)", 0.07], ["H to 1 Mo (×2); C to 2 Mo; C to 1 Mo (×2)", 0.08], ["C to 1 Mo (×3); C to 2 Mo; H to 1 Mo (×2)", 0.09], ["H to 1 Mo (×3); C to 1 Mo (×2)", 0.11]], "structure_Å": "C1 0.00 0.00 3.21; H2 0.19 -1.08 3.16; H3 0.87 0.51 2.76; H4 -0.06 0.29 4.27; C5 -1.30 0.34 2.47; H6 -2.13 -0.25 2.88; H7 -1.16 -0.21 1.44; C8 -1.71 1.80 2.33; C9 -3.11 2.04 2.90; H10 -3.09 1.79 3.99; H11 -3.84 1.36 2.43; C12 -3.57 3.48 2.76; H13 -4.58 3.63 3.17; H14 -3.61 3.68 1.65; C15 -2.58 4.49 3.33; H16 -2.91 5.52 3.13; H17 -2.52 4.37 4.42; C18 -1.20 4.25 2.72; H19 -1.33 4.38 1.60; H20 -0.45 4.98 3.08; C21 -0.71 2.82 2.88; H22 -0.55 2.64 3.97; H23 0.28 2.71 2.40; Mo(s) -1.54 1.26 0.16; Mo(s) -0.66 5.67 0.01"}, "run_times": ["a search for a fragment's poses with the learned potential PET-MAD (107 atoms): 871 s on 16 vCPUs (AMD EPYC).", "relaxations with a learned potential, and not DFT (107 atoms): 15 s on one shared H100.", "rev-vdW-DF2 relaxation of a slab, 6 runs (84 to 107 atoms): 71 to 700 s each on 16 vCPUs (AMD EPYC, Intel Xeon).", "rev-vdW-DF2 single point on a slab, with a search for lower electronic states, 3 runs (84 to 107 atoms): 73 to 595 s each on 16 vCPUs (AMD EPYC, Intel Xeon).", "r²SCAN+rVV10 single point on a slab, with a search for lower electronic states, 2 runs (84 to 107 atoms): 220 to 619 s each on 16 vCPUs (AMD EPYC, Intel Xeon).", "optB88-vdW single point on a slab, with a search for lower electronic states, 2 runs (84 to 107 atoms): 70 to 83 s each on 16 vCPUs (AMD EPYC).", "RPBE single point on a slab, with a search for lower electronic states, 2 runs (84 to 107 atoms): 80 to 117 s each on 16 vCPUs (AMD EPYC, Intel Xeon).", "rev-vdW-DF2 force constants of an adsorbate by finite differences in the DFT code, 4 runs (107 atoms): 1,016 to 3,405 s each on 16 vCPUs (AMD EPYC, Intel Xeon)."]}